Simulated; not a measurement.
{"formula": "Rb2ZrW3O12", "space_group": "C2", "property": "spin–orbit splittings at the band edges", "method": {"name": "r²SCAN with spin–orbit coupling", "program": "dft", "known_error": "In our tests on 11 semiconductors with no atom heavier than tellurium, r²SCAN's split-off energies were typically 5% under the measured ones (in Carrier and Wei, arXiv:cond-mat/0403409), while its gaps are usually too narrow, and its spin splittings have had only one test against measurement (Sakano et al., arXiv:1205.3005)."}, "notes": ["The bands, and so the gap, were made self-consistent with spin–orbit coupling, with no atom moved.", "Coordinates of k are in the reciprocal axes of the conventional cell.", "The remaining notes are on the crystal's structure and ground state.", "In a wide-gap oxide of Ti, V, Nb, Ta, Mo or W, the gap in r²SCAN is typically 0 to 15% below the measured edge of absorption, by our tests."], "values": {"r²SCAN_gap_without_the_coupling_eV": 3.4, "r²SCAN_gap_with_the_coupling_eV": 3.32, "valence_top_at": "near k = (1.04, 0.04, −0.42)", "conduction_bottom_at": "near k = (0.75, 0, −0.04)", "valence_spin_splitting_meV": 2, "conduction_spin_splitting_meV": 160, "conduction_spin_splitting_coefficient_α_eV_Å": 0.48}, "structure": {"cell": {"a": 12.691, "b": 7.503, "c": 7.368, "beta": 124.94}, "sites": [["Rb", "4c", 0.1373, 0, 0.3896], ["Zr", "2a", 0, 0.5759, 0], ["W", "2b", 0, 0.5309, 0.5], ["W", "4c", 0.2483, 0.7835, 0.9817], ["O", "4c", 0.065, 0.5782, 0.332], ["O", "4c", 0.1221, 0.3755, 0.6902], ["O", "4c", 0.1264, 0.7431, 0.6917], ["O", "4c", 0.1333, 0.3816, 0.0619], ["O", "4c", 0.135, 0.7705, 0.0674], ["O", "4c", 0.187, 0.064, 0.9371]], "relaxed_in": "r²SCAN", "starting_structure": "a guess, made by putting other elements into another crystal's structure, and relaxing or resizing it with learned potentials"}, "ground_state": {"method": "r²SCAN", "program": "dft", "energy_above_hull_meV_per_atom": 0, "magnetic_order": "none"}, "notes_on_the_results": {"notes": ["Without the coupling, neither edge is a threefold level that lies clear of the other bands, so no split-off energy is given.", "Spins at the valence edge: the band's two branches lie 2.3 meV apart. The edge lies 0.109 Å⁻¹ from the zone-boundary point k = (1, 0, −0.5), where time reversal makes them meet, and 3.4 meV higher than the band there. That is more than the splitting, so the edge has been moved by something else, and no linear coefficient describes it.", "Spins at the conduction edge: the band's two branches lie 159 meV apart. The edge lies 0.179 Å⁻¹ from the zone-boundary point k = (1, 0, 0), where time reversal makes them meet, and 38 meV lower than the band there. Near that point they part by 2αk, with a linear coefficient α of 0.48 eV Å roughly along [1 0 2] and 0.06 across it. The spins keep mostly to one axis, roughly along [3 0 −2]. Their component along it makes up 98% of their squared length, with each direction of k weighted by its splitting squared. Rashba's pattern makes up 60% of the spins' squared length, with the same weights."]}, "run_times": {"this_property": ["r²SCAN+SOC single point with band energies (18 atoms, 3×3×3 k-mesh, with a search for the band edges over many further k-points): 98 s on 16 vCPUs (Intel Xeon)."]}}